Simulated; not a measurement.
{"formula": "Mg2TcGa3", "space_group": "R-3m", "property": "electric field gradients and quadrupole couplings", "method": {"name": "r²SCAN", "program": "dft", "known_error": "In our tests on 74 crystals, none a known magnet or with a U, 83 quadrupole couplings lay typically 10% from the measured ones, but small ones can be far off, and in four salts with nearly degenerate d orbitals Fe's Mössbauer splittings were mostly 1.6 to 3 times too large."}, "notes": ["The gradients are for atoms at rest. Vzz is the tensor's principal value of largest size. A coupling is the size of eQVzz/h, for the isotope's tabulated quadrupole moment Q (Stone, IAEA, INDC(NDS)-0833, 2021).", "The gradients are those of the magnetic state, whose order, uneven filling of the orbitals or slight distortion can give a site a gradient or an asymmetry that the structure's symmetry forbids. Where it makes a site's atoms differ, the largest is given. An NQR line leaves out the hyperfine field of that order, which would split it."], "caution": "Some of these results are doubtful; see the notes after them.", "values": {"sites": {"Mg": {"Vzz_1e21_V_per_m2": 0.58, "asymmetry": 0.0, "isotope": "25Mg", "quadrupole_coupling_size_MHz": 2.79, "highest_NQR_line_MHz": 0.836}, "Tc": {"Vzz_1e21_V_per_m2": -2.19, "asymmetry": 0.0, "isotope": "99Tc", "quadrupole_coupling_size_MHz": 6.84, "highest_NQR_line_MHz": 1.14}, "Ga": {"Vzz_1e21_V_per_m2": -14.4, "asymmetry": 0.13, "Vzz_axis": "towards a neighbouring Tc", "isotope": "69Ga", "quadrupole_coupling_size_MHz": 59.4, "highest_NQR_line_MHz": 29.8}}}, "structure": {"cell": {"a": 5.296, "c": 12.406}, "sites": [["Mg", "6c", 0, 0, 0.3678], ["Tc", "3a", 0, 0, 0], ["Ga", "9d", 0.5, 0, 0.5]], "relaxed_in": "r²SCAN", "starting_structure": "a calculated one from the Alexandria database"}, "ground_state": {"method": "r²SCAN", "program": "dft", "energy_above_hull_meV_per_atom": 19, "magnetic_order": "ferromagnetic", "kind_of_order_is_decided_in_this_method": false}, "notes_on_the_results": {"notes": ["Among the atoms of Ga, Vzz lies along 3 different directions.", "By Löwdin's projections, Ga's p orbital along the axis of Vzz holds 1.06 electrons, and the two across it 0.80 each on average. These counts move charge from anions to cations, so they compare only between sites with like neighbours, and to about 0.03 electron. In our tests such counts followed large changes of a gradient, but not always those of about 10%.", "At Mg and Tc, a coarser mesh of k-points may change the gradient by up to a quarter, or by 0.04 × 10²¹ V/m² where it is small.", "The remaining notes are on the crystal's structure and ground state.", "The crystal lies 19 meV per atom above another structure of this formula, one built by analogy with a form of Mg₂MnGa₃, in space group Cmcm.", "The magnetic order is undecided, since the lowest states are too close to rank with confidence. DFT often gives a metal weak moments that the real one lacks, so this one's may not be real."]}, "run_times": {"this_property": ["r²SCAN single point with electric field gradients, 2 runs (6 atoms, spin-polarised): 15 s (2,000 k-points) and 32 s (16×16×16 k-mesh) on 16 vCPUs (Intel Xeon).", "r²SCAN single point (6 atoms, 1,024 k-points, spin-polarised): 1.9 min on 4 vCPUs (Intel Xeon).", "Together these used 20 vCPU-minutes."]}}